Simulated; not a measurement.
{"formula": "Y3Mg4Ag", "space_group": "P4/mmm", "property": "magnetic moments under pressure", "method": {"name": "r²SCAN, from cells of slightly less and more volume with the shape and atoms relaxed, at 0 K", "program": "dft", "known_error": "In our tests of r²SCAN on three strongly magnetic metals, the net moment's fall with pressure was within 12% of the measured one in two of them, but three times too small in YFe₂, and in 29 crystals whose d ln m/d ln V was 1 or more, another meta-GGA found no magnetic order in half, and typically differed by a factor of two in the rest."}, "caution": "The crystal's structure or ground state is in some doubt; see the notes after the results.", "values": {"log_moment_slope_with_log_volume": 0.46, "hydrostatic_bulk_modulus_GPa": 46.8}, "structure": {"cell": {"a": 3.635, "c": 15.277}, "sites": [["Y", "1a", 0, 0, 0], ["Y", "2g", 0, 0, 0.2629], ["Mg", "2h", 0.5, 0.5, 0.1319], ["Mg", "2h", 0.5, 0.5, 0.4023], ["Ag", "1b", 0, 0, 0.5]], "relaxed_in": "r²SCAN", "starting_structure": "a calculated one from the Alexandria database"}, "ground_state": {"method": "r²SCAN", "program": "dft", "energy_above_hull_meV_per_atom": 73, "magnetic_order": "ferromagnetic", "kind_of_order_is_decided_in_this_method": false}, "notes_on_the_results": {"notes": ["With 2% less and more volume (steps of 0.02 in ln V), and the shape and atoms relaxed, in the same magnetic order, the pressure changes by +0.97 and −0.90 GPa, which is a bulk modulus of 46.8 GPa. Each 1% of volume changes a by 0.33% and c by 0.34%.", "The integral of the spin density's size, which is 0.12 μB per atom, changes by −0.88% when squeezed and by +0.95% when stretched, so d ln m/d ln V is 0.46. The net moment changes by +0.003 and −0.002 μB per formula unit.", "The remaining notes are on the crystal's structure and ground state.", "The magnetic order is undecided, since the lowest states are too close to rank with confidence. DFT often gives a metal weak moments that the real one lacks, so this one's may not be real."]}, "run_times": {"this_property": ["r²SCAN relaxation in a fixed cell, 7 runs (8 atoms, 484 k-points, spin-polarised): from 17 s (1 step) to 33 s (3 steps) on 16 vCPUs, summing to 2.8 min."]}}